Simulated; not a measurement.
{"formula": "(NH4)4HgBr6", "space_group": "P4/mnc", "property": "effective masses", "method": {"name": "r²SCAN+rVV10 without spin–orbit coupling or phonons, as the bare bands' conductivity masses, averaged over each edge's carriers at 300 K", "program": "The DFT code and BoltzTraP2 26.3.1"}, "notes": ["A carrier's mass is the harmonic mean over directions.", "The distance to the next band is the least at one k-point, among the states within 0.1 eV of the edge.", "Spin–orbit coupling on its heavy atoms can change the masses markedly.", "Spin–orbit coupling splits a degenerate valence top, and can make the holes' density-of-states mass lighter.", "The remaining notes are on the crystal's structure and ground state.", "In a crystal of molecules, the gap in r²SCAN+rVV10 was typically 35 to 45% narrower than by G₀W₀ in our tests."], "caution": "Some of these results are doubtful; see the notes after them.", "structure": {"cell": {"a": 9.006, "c": 8.802}, "sites": [["N", "8g", 0.1443, 0.6443, 0.25], ["H", "16i", 0.0549, 0.6427, 0.1762], ["H", "16i", 0.142, 0.741, 0.3111], ["Hg", "2a", 0, 0, 0], ["Br", "4e", 0, 0, 0.2883], ["Br", "8h", 0.1351, 0.3246, 0]], "relaxed_in": "r²SCAN+rVV10", "starting_structure": "a calculated one from the Materials Project"}, "values": {"electron_mass_mₑ": 0.46, "electron_masses_by_direction_mₑ": {"in the ab plane": 0.86, "along c": 0.24}, "electron_density_of_states_mass_mₑ": 0.53, "effective_density_of_conduction_states_at_300_K_per_cm3": 9.6e+18, "conduction_bottom_at": "Γ", "distance_to_the_next_conduction_band_eV": 0.45, "hole_mass_mₑ": 3.2, "hole_masses_by_direction_mₑ": {"in the ab plane": 6.9, "along c": 1.5}, "hole_density_of_states_mass_mₑ": 8.1, "effective_density_of_valence_states_at_300_K_per_cm3": 5.8e+20, "valence_top_at": "R", "distance_to_the_next_valence_band_eV": 0.0}, "ground_state": {"method": "r²SCAN+rVV10", "program": "dft", "energy_above_hull_meV_per_atom": 3, "magnetic_order": "none"}, "notes_on_the_results": {"notes": ["Two bands meet at the valence top, to within 5 meV."], "on_the_method": {"known_error": "We have no test on crystals of molecules or on bands as narrow as its holes', whose masses depend strongly on the functional, and whose real carriers often hop as small polarons."}}, "run_times": {"this_property": ["r²SCAN+rVV10 single point with band energies, 7 runs (54 atoms, 3×3×3 k-mesh): from 14 s (bands at 18 k-points) to 1.9 min (bands at 320 k-points) on 16 vCPUs, summing to 5.8 min.", "BoltzTraP2, band interpolation and Boltzmann transport (54 atoms, 10 bands, 489 irreducible k-points): 18 s on 4 vCPUs (AMD EPYC).", "Together these used 93 vCPU-minutes."]}}